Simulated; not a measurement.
{"formula": "Li3PaI2Cl6", "space_group": "C2/m", "property": "spin–orbit splittings at the band edges", "method": {"name": "r²SCAN with spin–orbit coupling", "program": "dft", "known_error": "In our tests on 11 semiconductors with no atom heavier than tellurium, r²SCAN's split-off energies were typically 5% under the measured ones (in Carrier and Wei, arXiv:cond-mat/0403409), while its gaps are usually too narrow, and its spin splittings have had only one test against measurement (Sakano et al., arXiv:1205.3005)."}, "notes": ["The bands, and so the gap, were made self-consistent with spin–orbit coupling, with no atom moved.", "The crystal has an inversion, which with time reversal keeps every level twofold, so no band's spins are split.", "Coordinates of k are in the reciprocal axes of the conventional cell.", "The remaining notes are on the crystal's structure and ground state.", "Few compounds of Pa have been made, so a missing competing phase is likelier than usual.", "Where empty 5f levels set the gap, that in r²SCAN+rVV10 can be far narrower than a hybrid functional's, and we haven't tested it against measurement.", "With spin–orbit coupling a gap in r²SCAN+rVV10 is usually too narrow, so it needn't be nearer the real one than the gap without."], "structure": {"cell": {"a": 13.87, "b": 7.801, "c": 5.998, "beta": 90.53}, "sites": [["Li", "2a", 0, 0, 0], ["Li", "4f", 0.25, 0.25, 0.5], ["Pa", "2d", 0, 0.5, 0.5], ["I", "4i", 0.1723, 0, 0.229], ["Cl", "4i", 0.345, 0, 0.7298], ["Cl", "8j", 0.0764, 0.2679, 0.7459]], "relaxed_in": "r²SCAN+rVV10", "starting_structure": "a calculated one from the Alexandria database"}, "values": {"r²SCAN_gap_without_the_coupling_eV": 1.05, "r²SCAN_gap_with_the_coupling_eV": 0.74, "valence_top_at": "zone-boundary point k = (0, 0, 0.5)", "conduction_bottom_at": "Γ", "valence_spin_splitting_meV": 0, "valence_spin_splitting_coefficient_α_eV_Å": 0, "conduction_spin_splitting_meV": 0, "conduction_spin_splitting_coefficient_α_eV_Å": 0}, "ground_state": {"method": "r²SCAN+rVV10", "program": "dft", "energy_above_hull_meV_per_atom": 66, "magnetic_order": "none"}, "notes_on_the_results": {"notes": ["Without the coupling, neither edge is a threefold level that lies clear of the other bands, so no split-off energy is given."]}, "run_times": {"this_property": ["r²SCAN single point, 2 runs (12 atoms): 10 s (30 k-points) and 20 s (120 k-points) on 4 vCPUs (Intel Xeon).", "r²SCAN single point with band energies (12 atoms, 30 k-points, bands at 67 k-points): 20 s on 16 vCPUs (Intel Xeon).", "r²SCAN single point with band energies (12 atoms, 30 k-points, bands at 25 k-points): 13 s on 4 vCPUs (Intel Xeon).", "r²SCAN+SOC single point with band energies (12 atoms, 30 k-points, with a search for the band edges over many further k-points): 26 s on 16 vCPUs (Intel Xeon).", "Together these used 15 vCPU-minutes."]}}